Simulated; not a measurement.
{"material": "amorphous Si₀.₆La₀.₄O₁.₈ on monolayer WSe₂", "family": "amorphous insulators on monolayer channels", "design": {"channel": "WSe2", "host": "Si", "guest": "La", "share": 0.4, "nitrogen": 0}, "what": "one periodic stack of amorphous Si₀.₆La₀.₄O₁.₈ and monolayer WSe₂, with two interfaces", "formula": "La18W12H8O85Se24Si27", "method": "A stack is periodic, with one perfect trigonal prismatic sheet of 12 formula units between the two faces of a film of the insulator. The film was melted and quenched alone by the learned potential PET-MAD, with every mass set to 25 u, and four hydrogens on each face, which extra anions balance (two H₂O in an oxide). Restraints kept it within 21 Å, the anions apart, and each hydrogen on an anion near its face. That potential, with D3's dispersion, laid the sheet on the film and set the stack's height. Then r²SCAN+rVV10 relaxed its atoms for up to about eight steps at Γ, and r²SCAN at one other k-point lined up the sheet and the film's middle by the potentials at their atoms. The insulator's edges are medians over 6 cells of the glass alone, which PET-MAD quenched and r²SCAN relaxed. They are from PBE0 with 1/ε∞ of exact exchange, in one snapshot of PET-MAD's zero-point and 300 K vibrations. The sheet is cut from the 2H crystal, as r²SCAN+rVV10 relaxes that. Its edges are the free sheet's in HSE06, each moved as spin–orbit coupling moves r²SCAN's. The code is our DFT code, but for the crystal, the spin–orbit shifts and the glass's ε∞, which are VASP's.", "check_against_measurements": {"summary": "This method failed its check, against 20 barriers for holes by photoemission on MoS₂ and WS₂ of one or more layers. A change of insulator was 1.31 eV off (root mean square), where 0.5 was allowed and predicting no change gives 1.28. The values were 1.0 eV off, and the worst, one each of TiO₂ and ZnO, 2.5 eV. Three changes of channel on silica were 0.95 eV off, against 0.57. Six conduction edges by internal photoemission were from 0.4 eV too low to 1.4 eV too high. These figures are from before hydrogen was tethered to the anions in the melt. The channel's gap, which the barrier for electrons subtracts, is unchecked, as are the density, the permittivity and the bonds.", "properties": {}}, "caveats": ["The barriers rest on the dipoles of the film's faces, which the potential and the assumed amount of hydrogen set, and the standard errors leave that out. The potential feels no long-range field, and nothing keeps a film unpolarised. So a stack's barriers are for the film's middle, between faces whose own can differ by 2 eV. An insulator that is grown on a sheet may meet it quite differently, and its screening of the sheet's gap isn't included.", "A stack has a gap if r²SCAN gives it over 0.3 eV at its one k-point. The others are averaged in, and the mean is unsound if they are the majority.", "By our own rule, a cell is partly crystallised if its cations' strongest Bragg peak is over half a perfect crystal's. Glassy ones have 0.15 to 0.4 of it, and some lie between.", "The hybrid's gaps of these glasses can miss those of real films by about 2 eV either way. Silica's is 9.9 eV against a measured 8.9 (Afanas'ev and Stesmans, 2000).", "The quick quench leaves defects in some films, such as molecules of water, or silicon with under four anions."], "against_photoemission": "This very pair wasn't compared. In the check's SiO₂ on multilayer WSe₂, the insulator's conduction edge over the channel's valence edge is 0.41 eV below one group's measured value. This design may miss by another amount.", "this_stack": {"electron_barrier_ev": 1.991, "hole_barrier_ev": 3.6, "r2scan_gap_at_one_k_point_ev": 2.219}, "mean_of_all_stacks": {"electron_barrier_ev": 2.546, "hole_barrier_ev": 3.045, "percent_with_a_gap": 100.0}, "partly_crystallised": false, "strongest_bragg_peak_of_the_cations": 0.297, "closest_pair_across_without_hydrogen": {"atoms": "Se–O", "angstrom": 2.85}, "hydrogens_on_no_anion": 0, "oxygens_with_two_or_more_hydrogens": 1, "silicons_with_under_four_anions": 0, "quench_ps": 14.7, "structure_from_learned_potential": {"lattice_angstrom": [[11.424, 0.0, 0.0], [-5.712, 9.894, 0.0], [0.0, 0.0, 27.273]], "sites_fractional": [["W", 0.1628, 0.671, 0.0674], ["Se", 0.8292, 0.336, 0.008], ["Se", 0.8303, 0.3364, 0.1296], ["W", 0.3296, 0.0025, 0.0686], ["Se", 0.995, 0.6697, 0.0071], ["Se", 0.9975, 0.6699, 0.1297], ["W", 0.1645, 0.1698, 0.0688], ["Se", 0.8303, 0.8365, 0.0084], ["Se", 0.8305, 0.8363, 0.1304], ["W", 0.3303, 0.5038, 0.0682], ["Se", 0.9954, 0.1677, 0.009], ["Se", 0.999, 0.1718, 0.1294], ["W", 0.4959, 0.8358, 0.0684], ["Se", 0.1631, 0.5025, 0.0068], ["Se", 0.1636, 0.506, 0.1278], ["W", 0.4968, 0.3369, 0.069], ["Se", 0.163, 0.0027, 0.0077], ["Se", 0.1636, 0.0032, 0.1298], ["W", 0.6634, 0.6697, 0.0692], ["Se", 0.3302, 0.336, 0.0077], ["Se", 0.3297, 0.3378, 0.1296], ["W", 0.83, 0.0022, 0.0696], ["Se", 0.4978, 0.6699, 0.0075], ["Se", 0.4955, 0.6695, 0.1297], ["W", 0.6627, 0.169, 0.069], ["Se", 0.3308, 0.8375, 0.0069], ["Se", 0.329, 0.8354, 0.1292], ["W", 0.8299, 0.504, 0.0689], ["Se", 0.497, 0.1702, 0.008], ["Se", 0.4956, 0.1691, 0.1298], ["W", 0.9968, 0.836, 0.069], ["Se", 0.6632, 0.5032, 0.008], ["Se", 0.6631, 0.5032, 0.1302], ["W", 0.9971, 0.3373, 0.0684], ["Se", 0.6646, 0.0033, 0.0081], ["Se", 0.6624, 0.0013, 0.1295], ["Si", 0.5099, 0.6577, 0.6719], ["O", 0.4782, 0.1311, 0.6423], ["O", 0.6955, 0.808, 0.471], ["La", 0.5754, 0.1423, 0.5448], ["O", 0.2676, 0.6947, 0.5486], ["Si", 0.5453, 0.7034, 0.493], ["O", 0.1139, 0.3847, 0.4881], ["O", 0.2137, 0.7406, 0.3455], ["Si", 0.0744, 0.8058, 0.7203], ["O", 0.4188, 0.5327, 0.6379], ["Si", 0.9003, 0.0437, 0.611], ["O", 0.9108, 0.891, 0.4237], ["O", 0.9903, 0.977, 0.5959], ["La", 0.2289, 0.5761, 0.3895], ["Si", 0.4795, 0.2675, 0.6603], ["O", 0.1445, 0.123, 0.8301], ["O", 0.8036, 0.3061, 0.3204], ["O", 0.0197, 0.9976, 0.2715], ["O", 0.5247, 0.935, 0.5796], ["Si", 0.4437, 0.3554, 0.7634], ["O", 0.6063, 0.4119, 0.6432], ["Si", 0.7132, 0.5576, 0.6678], ["O", 0.5438, 0.2923, 0.481], ["Si", 0.2409, 0.979, 0.503], ["O", 0.8945, 0.7407, 0.3053], ["Si", 0.3114, 0.764, 0.4947], ["Si", 0.8696, 0.6046, 0.5761], ["La", 0.9591, 0.5182, 0.4751], ["La", 0.2005, 0.0145, 0.6195], ["O", 0.4246, 0.925, 0.7608], ["La", 0.9207, 0.8901, 0.5158], ["La", 0.5635, 0.2254, 0.3168], ["O", 0.9554, 0.1589, 0.3152], ["O", 0.1378, 0.3555, 0.8221], ["Si", 0.6077, 0.8585, 0.5856], ["O", 0.163, 0.4651, 0.3117], ["La", 0.513, 0.4378, 0.4045], ["La", 0.8457, 0.1999, 0.3864], ["O", 0.1577, 0.9697, 0.4517], ["O", 0.4674, 0.9952, 0.8467], ["O", 0.6628, 0.701, 0.3837], ["O", 0.4036, 0.948, 0.2904], ["O", 0.8072, 0.6454, 0.6217], ["Si", 0.1279, 0.2591, 0.4642], ["O", 0.5642, 0.4968, 0.7842], ["Si", 0.0694, 0.2092, 0.8469], ["O", 0.853, 0.6616, 0.5252], ["O", 0.4213, 0.5889, 0.2773], ["O", 0.9888, 0.2039, 0.6022], ["Si", 0.0349, 0.8789, 0.3], ["La", 0.8844, 0.5428, 0.3451], ["O", 0.441, 0.7539, 0.4749], ["La", 0.2885, 0.5374, 0.779], ["La", 0.4052, 0.3621, 0.5378], ["La", 0.2002, 0.2551, 0.3392], ["La", 0.2796, 0.0148, 0.79], ["O", 0.3306, 0.114, 0.5369], ["O", 0.1196, 0.8886, 0.5401], ["O", 0.9818, 0.3837, 0.5581], ["O", 0.5664, 0.7283, 0.5519], ["O", 0.4782, 0.77, 0.8242], ["O", 0.2644, 0.6944, 0.2557], ["O", 0.935, 0.5263, 0.2583], ["O", 0.6432, 0.6459, 0.6896], ["O", 0.9093, 0.107, 0.8351], ["La", 0.4455, 0.919, 0.6729], ["Si", 0.2678, 0.5496, 0.2651], ["O", 0.5786, 0.8061, 0.6422], ["O", 0.2635, 0.8445, 0.6206], ["Si", 0.0651, 0.5356, 0.6791], ["O", 0.0627, 0.2132, 0.4111], ["Si", 0.891, 0.0311, 0.2758], ["O", 0.4365, 0.6913, 0.7157], ["O", 0.1485, 0.8531, 0.2732], ["La", 0.6486, 0.6692, 0.2984], ["Si", 0.6625, 0.298, 0.446], ["Si", 0.0652, 0.3009, 0.5466], ["O", 0.0285, 0.6517, 0.5851], ["O", 0.121, 0.4718, 0.7187], ["O", 0.8521, 0.0018, 0.6672], ["O", 0.6124, 0.2016, 0.3979], ["O", 0.3922, 0.2487, 0.3494], ["O", 0.8806, 0.9614, 0.7568], ["O", 0.4749, 0.2714, 0.7199], ["O", 0.1874, 0.6792, 0.4597], ["O", 0.6516, 0.4673, 0.3285], ["O", 0.0541, 0.8045, 0.7787], ["O", 0.3477, 0.255, 0.632], ["O", 0.7426, 0.2031, 0.6014], ["Si", 0.185, 0.6976, 0.5957], ["Si", 0.8014, 0.9756, 0.8052], ["O", 0.9275, 0.4213, 0.6524], ["O", 0.0944, 0.9441, 0.3556], ["O", 0.7548, 0.4545, 0.4284], ["O", 0.9923, 0.7158, 0.4141], ["Si", 0.0433, 0.8718, 0.4092], ["O", 0.7566, 0.8946, 0.2904], ["O", 0.3494, 0.9238, 0.4953], ["La", 0.2096, 0.3509, 0.6592], ["O", 0.6485, 0.1218, 0.2385], ["O", 0.7983, 0.4399, 0.5724], ["O", 0.9644, 0.8464, 0.6964], ["O", 0.1868, 0.4411, 0.2226], ["O", 0.7895, 0.5493, 0.7149], ["O", 0.4977, 0.5501, 0.4823], ["Si", 0.254, 0.8029, 0.292], ["O", 0.3342, 0.4503, 0.3817], ["O", 0.7368, 0.9692, 0.3959], ["O", 0.2254, 0.9331, 0.7075], ["O", 0.2765, 0.2796, 0.4695], ["Si", 0.5171, 0.9221, 0.8045], ["O", 0.0612, 0.6682, 0.698], ["O", 0.0274, 0.1587, 0.5114], ["O", 0.0877, 0.2268, 0.9064], ["O", 0.994, 0.449, 0.402], ["La", 0.7705, 0.6813, 0.7727], ["O", 0.7521, 0.2538, 0.48], ["O", 0.2159, 0.3605, 0.57], ["Si", 0.9585, 0.9895, 0.7042], ["O", 0.1063, 0.1124, 0.6939], ["O", 0.3311, 0.3875, 0.7393], ["O", 0.769, 0.9615, 0.5747], ["Si", 0.7477, 0.8428, 0.4119], ["O", 0.7323, 0.8265, 0.8282], ["O", 0.3847, 0.24, 0.8055], ["O", 0.1818, 0.589, 0.6355], ["Si", 0.8635, 0.3534, 0.599], ["O", 0.6768, 0.0039, 0.7913], ["La", 0.9614, 0.3341, 0.2536], ["O", 0.8648, 0.1005, 0.2286], ["H", 0.4733, 0.9425, 0.2723], ["H", 0.9823, 0.6103, 0.2407], ["H", 0.722, 0.0969, 0.2347], ["H", 0.6087, 0.1077, 0.2062], ["H", 0.4995, 0.0058, 0.8799], ["H", 0.1038, 0.3123, 0.9187], ["H", 0.2429, 0.1937, 0.825], ["H", 0.5673, 0.7733, 0.8303]]}, "structure_after_r2scan": {"lattice_angstrom": [[11.424, 0.0, 0.0], [-5.712, 9.894, 0.0], [0.0, 0.0, 27.273]], "sites_fractional": [["W", 0.1798, 0.7585, 0.0715], ["Se", 0.8467, 0.4252, 0.0108], ["Se", 0.8453, 0.423, 0.1332], ["W", 0.346, 0.0909, 0.072], ["Se", 0.012, 0.7576, 0.0107], ["Se", 0.0135, 0.7583, 0.1333], ["W", 0.1815, 0.2589, 0.0723], ["Se", 0.8464, 0.9238, 0.01], ["Se", 0.8462, 0.9248, 0.1332], ["W", 0.3456, 0.5905, 0.0722], ["Se", 0.0142, 0.2599, 0.0115], ["Se", 0.0122, 0.2571, 0.132], ["W", 0.5122, 0.9238, 0.0713], ["Se", 0.1802, 0.5917, 0.0104], ["Se", 0.1802, 0.5936, 0.1332], ["W", 0.5125, 0.4244, 0.072], ["Se", 0.1797, 0.0915, 0.0108], ["Se", 0.1795, 0.091, 0.1335], ["W", 0.6802, 0.7584, 0.0718], ["Se", 0.3465, 0.4247, 0.0107], ["Se", 0.347, 0.4252, 0.1338], ["W", 0.8459, 0.0896, 0.0712], ["Se", 0.5124, 0.7566, 0.0106], ["Se", 0.5129, 0.7581, 0.1332], ["W", 0.6795, 0.2573, 0.0714], ["Se", 0.3461, 0.9252, 0.0102], ["Se", 0.3465, 0.9243, 0.1331], ["W", 0.8464, 0.591, 0.0723], ["Se", 0.5124, 0.2578, 0.0107], ["Se", 0.5132, 0.2574, 0.1331], ["W", 0.0124, 0.9247, 0.0719], ["Se", 0.6798, 0.591, 0.011], ["Se", 0.6794, 0.5915, 0.1334], ["W", 0.0141, 0.4267, 0.0721], ["Se", 0.6793, 0.0905, 0.0099], ["Se", 0.68, 0.0904, 0.1317], ["Si", 0.5072, 0.6319, 0.672], ["O", 0.4738, 0.101, 0.6451], ["O", 0.6915, 0.7855, 0.4686], ["La", 0.5715, 0.114, 0.5423], ["O", 0.2461, 0.6639, 0.5438], ["Si", 0.5432, 0.6809, 0.4919], ["O", 0.1138, 0.3683, 0.4885], ["O", 0.1685, 0.6952, 0.3404], ["Si", 0.0725, 0.7811, 0.7171], ["O", 0.4196, 0.5068, 0.6374], ["Si", 0.8996, 0.0235, 0.6087], ["O", 0.9069, 0.8777, 0.4206], ["O", 0.9931, 0.9618, 0.5923], ["La", 0.2231, 0.5519, 0.3856], ["Si", 0.4738, 0.2357, 0.6638], ["O", 0.1346, 0.097, 0.8254], ["O", 0.8031, 0.2911, 0.3195], ["O", 0.0214, 0.9856, 0.2708], ["O", 0.5201, 0.9063, 0.5785], ["Si", 0.4416, 0.331, 0.7662], ["O", 0.6068, 0.3813, 0.6534], ["Si", 0.7103, 0.5358, 0.6713], ["O", 0.542, 0.2726, 0.4813], ["Si", 0.2373, 0.9567, 0.5017], ["O", 0.8973, 0.7258, 0.3023], ["Si", 0.3055, 0.7405, 0.4917], ["Si", 0.8583, 0.5802, 0.5767], ["La", 0.9583, 0.5022, 0.4744], ["La", 0.1983, 0.9887, 0.6181], ["O", 0.4147, 0.8969, 0.7588], ["La", 0.9181, 0.8676, 0.5131], ["La", 0.5648, 0.2095, 0.3154], ["O", 0.9512, 0.1411, 0.3149], ["O", 0.1322, 0.3315, 0.8259], ["Si", 0.6061, 0.8328, 0.5849], ["O", 0.1678, 0.4416, 0.3061], ["La", 0.5158, 0.4225, 0.4017], ["La", 0.8397, 0.1805, 0.3859], ["O", 0.1518, 0.9512, 0.4512], ["O", 0.4757, 0.9836, 0.8423], ["O", 0.6605, 0.6832, 0.3801], ["O", 0.3932, 0.9186, 0.3024], ["O", 0.7886, 0.6155, 0.6214], ["Si", 0.122, 0.2403, 0.4639], ["O", 0.5749, 0.4646, 0.7841], ["Si", 0.0577, 0.1785, 0.8452], ["O", 0.845, 0.6403, 0.5258], ["O", 0.4221, 0.5698, 0.2697], ["O", 0.9839, 0.1848, 0.6016], ["Si", 0.0363, 0.8654, 0.298], ["La", 0.8889, 0.5294, 0.3442], ["O", 0.4372, 0.7304, 0.4749], ["La", 0.2761, 0.5126, 0.7792], ["La", 0.402, 0.3393, 0.5354], ["La", 0.1968, 0.2318, 0.3391], ["La", 0.2811, 0.0042, 0.7838], ["O", 0.3287, 0.0902, 0.5361], ["O", 0.1165, 0.8621, 0.5383], ["O", 0.9778, 0.365, 0.5575], ["O", 0.5653, 0.7029, 0.5508], ["O", 0.4714, 0.7484, 0.8226], ["O", 0.2698, 0.6836, 0.2558], ["O", 0.9369, 0.5115, 0.2561], ["O", 0.6364, 0.6191, 0.6932], ["O", 0.9005, 0.0853, 0.8273], ["La", 0.4369, 0.8844, 0.6717], ["Si", 0.2693, 0.5357, 0.2599], ["O", 0.5785, 0.7797, 0.6415], ["O", 0.2598, 0.8176, 0.6176], ["Si", 0.0608, 0.5086, 0.6769], ["O", 0.0574, 0.1978, 0.4104], ["Si", 0.8897, 0.0152, 0.2749], ["O", 0.4269, 0.6648, 0.7137], ["O", 0.1537, 0.8468, 0.2701], ["La", 0.6505, 0.6497, 0.2933], ["Si", 0.6599, 0.2788, 0.4457], ["Si", 0.0616, 0.2818, 0.5464], ["O", 0.0172, 0.6309, 0.5878], ["O", 0.1159, 0.4415, 0.7157], ["O", 0.8524, 0.9786, 0.6649], ["O", 0.6078, 0.1853, 0.3969], ["O", 0.3916, 0.2323, 0.3465], ["O", 0.874, 0.925, 0.7534], ["O", 0.4507, 0.227, 0.7238], ["O", 0.1875, 0.6627, 0.4535], ["O", 0.6522, 0.4521, 0.3263], ["O", 0.0521, 0.7854, 0.7754], ["O", 0.3489, 0.2299, 0.6325], ["O", 0.7371, 0.179, 0.599], ["Si", 0.1741, 0.6707, 0.5933], ["Si", 0.7946, 0.9486, 0.7998], ["O", 0.9196, 0.3972, 0.6515], ["O", 0.0944, 0.9259, 0.3545], ["O", 0.7536, 0.4354, 0.4282], ["O", 0.9829, 0.6984, 0.4154], ["Si", 0.038, 0.8547, 0.408], ["O", 0.7569, 0.8769, 0.2889], ["O", 0.3459, 0.9012, 0.493], ["La", 0.2103, 0.3268, 0.6583], ["O", 0.6367, 0.0828, 0.2478], ["O", 0.7899, 0.416, 0.5719], ["O", 0.9701, 0.8257, 0.6897], ["O", 0.1806, 0.4397, 0.2152], ["O", 0.8039, 0.545, 0.7158], ["O", 0.4955, 0.5277, 0.4803], ["Si", 0.2421, 0.7803, 0.2923], ["O", 0.3303, 0.4285, 0.3803], ["O", 0.7251, 0.9485, 0.3946], ["O", 0.224, 0.9072, 0.7039], ["O", 0.2684, 0.2549, 0.4689], ["Si", 0.5127, 0.8998, 0.8012], ["O", 0.066, 0.6438, 0.6978], ["O", 0.0191, 0.1395, 0.5102], ["O", 0.0593, 0.1679, 0.9049], ["O", 0.9927, 0.4299, 0.4013], ["La", 0.7773, 0.6553, 0.779], ["O", 0.7492, 0.2317, 0.4786], ["O", 0.2123, 0.3364, 0.5699], ["Si", 0.957, 0.9627, 0.7015], ["O", 0.105, 0.09, 0.6942], ["O", 0.3364, 0.3731, 0.7418], ["O", 0.7665, 0.938, 0.5732], ["Si", 0.7418, 0.8243, 0.4094], ["O", 0.7256, 0.8034, 0.8261], ["O", 0.3786, 0.2226, 0.8104], ["O", 0.1742, 0.561, 0.6322], ["Si", 0.8568, 0.3303, 0.5978], ["O", 0.6691, 0.9734, 0.7835], ["La", 0.9615, 0.3193, 0.2529], ["O", 0.8638, 0.0856, 0.2278], ["H", 0.4683, 0.903, 0.2979], ["H", 0.9845, 0.5958, 0.2386], ["H", 0.7189, 0.0727, 0.2397], ["H", 0.5742, 0.0349, 0.2215], ["H", 0.5132, 0.0035, 0.8748], ["H", 0.064, 0.2409, 0.924], ["H", 0.2339, 0.169, 0.8246], ["H", 0.5592, 0.7498, 0.8287]]}, "definitions": "The barrier for holes is the channel's valence edge less the insulator's, and that for electrons is the insulator's conduction edge less the channel's. By our own rule, the glass's valence edge passes over one filled level for every 20 anions, which in oxides usually puts it 0.2 to 0.7 eV under the highest, and with nitrogen can put it further. Its conduction edge passes over up to as many empty levels that are spread over fewer than ten atoms.", "run_times": ["r²SCAN and HSE06 on the channel in our DFT code, 2 runs (3 to 12 atoms): 24 to 45 s each on 16 vCPUs (AMD EPYC, Intel Xeon).", "melt, quench and vibrations of the glass with PET-MAD, 6 runs (112 atoms): 1,949 to 2,708 s each on 4 vCPUs (AMD EPYC).", "r²SCAN relaxation of the glass in our DFT code, 6 runs (112 atoms): 209 to 543 s each on 16 vCPUs (AMD EPYC).", "levels of the glass in our DFT code, once with HSE06 and twice with dielectric-dependent PBE0, 6 runs (112 atoms): 307 to 638 s each on 16 vCPUs (AMD EPYC).", "melt and quench of the film with PET-MAD, 16 runs (138 atoms): 1,611 to 3,012 s each on 4 vCPUs (AMD EPYC).", "relaxation of the sheet on the film with PET-MAD and D3, 16 runs (174 atoms): 402 to 832 s each on 4 vCPUs (AMD EPYC).", "r²SCAN+rVV10 relaxation of the stack in our DFT code, 16 runs (174 atoms): 75 to 143 s each on 16 vCPUs (AMD EPYC, Intel Xeon)."]}